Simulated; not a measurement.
{"title": "Br* + H* → HBr(g), at two neighbouring rebonded atoms at a step's foot (Si–Br and Ge–H) on otherwise Cl-covered Si(001)-2×1 with rebonded SB steps", "sort": "recombinative desorption", "process": "epitaxy on Si from the vapour, or its doping, pretreatment or contamination", "equation": "Br* + H* → HBr(g)", "surface": "Cl-covered Si(001)-2×1 with rebonded SB steps: a strip of the top layer, three dimers long, that repeats every eight surface spacings. The steps cross its dimer rows, and the lower terrace's first atoms are bonded to their edges. Each dangling bond bears Cl, except at the reacting site. The site is two neighbouring rebonded atoms at a step's foot (Si and Ge), of which the first bears Br and the second H. In the equation, * marks a group on the surface.", "series": [{"series": "recombinative desorption, as the face changes (reaction: Br* + H* → HBr(g); crystal: Si; cover of the other sites: Cl; site's atoms: Si and Ge)", "what_changes": "the face", "here": "(001)-2×1 with rebonded SB steps, at two neighbouring rebonded atoms at a step's foot (Si–Br and Ge–H)"}, {"series": "recombinative desorption, as the reaction changes (crystal: Si; face: (001)-2×1 with rebonded SB steps; cover of the other sites: Cl; site: two neighbouring rebonded atoms at a step's foot; site's atoms: Si and Ge)", "what_changes": "the reaction", "here": "Br* + H* → HBr(g), at two neighbouring rebonded atoms at a step's foot (Si–Br and Ge–H)"}, {"series": "recombinative desorption, as the cover of the other sites changes (reaction: Br* + H* → HBr(g); crystal: Si; face: (001)-2×1 with rebonded SB steps; at two neighbouring rebonded atoms at a step's foot (Si–Br and Ge–H))", "what_changes": "the cover of the other sites", "here": "Cl"}, {"series": "recombinative desorption, as the site's atoms change (reaction: Br* + H* → HBr(g); crystal: Si; face: (001)-2×1 with rebonded SB steps; cover of the other sites: Cl; site: two neighbouring rebonded atoms at a step's foot)", "what_changes": "the site's atoms", "here": "at two neighbouring rebonded atoms at a step's foot (Si–Br and Ge–H)"}], "method": {"slab": "The slab has 7 atomic layers, and was built at the bulk's r²SCAN+rVV10 lattice constants. Its lowest two layers are held, as is the underside's ending of H. The top's reconstruction and cover were chosen, and weren't tested against others. For this record DFT relaxed all but the 128 held atoms of the slab's 296 (GeSi₂₀₃H₆₅BrCl₂₆), in a periodic cell of 15.37 by 30.75 Å at 90° (4.73 nm²) that is 22.5 Å high.", "dft": "Plane-wave PAW DFT in our DFT code, with a cutoff of 510 eV (around which the plane waves fade out), the single k-point (0.25, 0.25), Gaussian smearing of 0.02 eV and a dipole correction. Each gas is one molecule in a box, at the same cutoff. Structures were converged on r²SCAN+rVV10's own forces, to 0.03 eV/Å unless a doubt says otherwise, by our optimiser, in which a learned potential only chooses the next point. Each energy is then a single point with a search for lower electronic states, magnetic ones included. The values in HSE06-D3(BJ), rev-vdW-DF2 and RPBE are such single points on r²SCAN+rVV10's structures, and not those methods' own minima or saddles. RPBE has no dispersion term, so can put a state that dispersion binds, as it does a large adsorbed molecule, far too high.", "search": "Paths were searched with the potential PET-MAD (PET-MAD-S 1.6, learned from r²SCAN without spin), with D3(BJ) added. From 1 choice of reacting atoms it relaxed 95 poses with the bonds half made, tried to climb from 1 of them to saddles, and drove the bonds from 10 other starts, and found 10 paths, repeats included. 2 of the lowest paths were then tried in DFT. The record gives one that runs downhill from the gas if there is one, and otherwise the lowest, preferring those without side reactions. Each saddle has a negative curvature in DFT, and was followed down on both sides. A lower path, or another reaction altogether, may exist.", "clusters": "A value “on a cluster” is the slab's in HSE06-D3(BJ), plus the named method's less HSE06-D3(BJ)'s on H15BrGeSi8, which is cut from each structure around the reacting atoms, with H on its 14 cut bonds. A gas is its own cluster. Those runs are our DFT code's, all-electron and scalar-relativistic, with the functionals in x2c-TZVPPall with added diffuse functions, and with no counterpoise correction. CCSD(T) is on restricted Hartree–Fock orbitals, with a frozen core and frozen natural orbitals, in x2c-TZVPPall, and MP2 adds the step to x2c-QZVPPall with diffuse functions, without extrapolating. Whatever the cluster leaves out, such as most of a molecule's binding by dispersion, stays the hybrid's. As a test of the cut, the change from r²SCAN+rVV10 to HSE06-D3(BJ) in the barrier differs by 0.03 eV between cluster and slab, or 1% of that value.", "zero_point_terms": "They are harmonic, from the vibrations of 9 atoms at and around the reacting bonds, with all the others held. Each is for r²SCAN+rVV10's own states, and needn't suit a method whose value is between others."}, "known_errors": ["This sort of step missed our check against measurements. Against 6 measured barriers to the desorption of H₂ from Si, Ge and diamond, and of HCl and HBr from Ge, with zero-point terms added and the lowest of our mechanisms for each, r²SCAN+rVV10 was off by 0.33 eV on average (15% of their mean size), and too high in 4. On the same structures the error was 0.34 eV (15%) in HSE06-D3(BJ), 0.43 eV (19%) in rev-vdW-DF2, 0.49 eV (21%) in RPBE. Of 8 differences over 0.3 eV between those cases, r²SCAN+rVV10 had the right sign in 8, and was off by 0.63 eV (39%) on average. Most of the references rest on desorption peaks with an assumed prefactor, and are uncertain by about 15%. The largest misses, on diamond, are each for one mechanism. ", "In 94 random steps of this kind, a second search with two to four times the tries found a path more than 0.1 eV lower, or one with no barrier, in 6, where barriers averaged 1.0 eV. Six slower ones hadn't ended, and neither search can find a mechanism that wasn't among its routes.", "On our structures, mostly of non-metals, VASP's single points repeated 133 of r²SCAN+rVV10's barriers to 0.008 eV on average (1% of their mean size), and 159 reaction energies to 0.012 eV (1%). A finer k-mesh moved such values by under 0.01 eV on average (under 1%), and by 0.17 eV at most.", "Energies are electronic ones, extrapolated to no smearing, with no zero-point, thermal or entropy terms and no spin–orbit coupling. They hold for this slab and coverage, and the slab's size wasn't varied for this case."], "doubts": ["Some of these results are doubtful; see the notes after them."], "reacting_bonds": {"site_and_mechanism": "the two groups join and leave", "bonds_to_form": ["Br296–H295"], "bonds_to_break": ["Ge24–H295"], "bonds_free_to_break_or_stay": ["Si23–Br296"]}, "outcome": "One saddle was found on the path. The path's largest rise is from the surface before the step to the products apart.", "values": [{"quantity": "barrier", "definition": "The energy of the saddle less that of the surface before the step.", "eV": {"r²SCAN+rVV10": 2.37, "CCSD(T) on a cluster": 2.45, "HSE06-D3(BJ)": 2.32, "rev-vdW-DF2": 2.03, "RPBE": 2.06, "ωB97M-V on a cluster": 2.41}, "agreement": "The slab's 3 methods with dispersion span 0.34 eV, or 14% of r²SCAN+rVV10's value.", "zero_point_term_to_add_eV": {"r²SCAN+rVV10": -0.05}}, {"quantity": "reverse barrier", "definition": "The energy of the saddle less that of the path's end.", "eV": {"r²SCAN+rVV10": 0.07, "CCSD(T) on a cluster": 0.07, "HSE06-D3(BJ)": 0.06, "rev-vdW-DF2": 0.09, "RPBE": 0.06, "ωB97M-V on a cluster": 0.07}, "agreement": "The slab's 3 methods with dispersion span 0.03 eV.", "zero_point_term_to_add_eV": {"r²SCAN+rVV10": -0.01}}, {"quantity": "largest rise", "definition": "Each method's own largest rise from one state to a later one, between the reactants and the products, among the states that it calculated. In r²SCAN+rVV10 it's from the surface before the step to the products apart.", "eV": {"r²SCAN+rVV10": 2.89, "CCSD(T) on a cluster": null, "HSE06-D3(BJ)": 2.94, "rev-vdW-DF2": 2.75, "RPBE": 2.34, "ωB97M-V on a cluster": null}, "agreement": "The slab's 3 methods with dispersion span 0.19 eV, or 7% of r²SCAN+rVV10's value.", "zero_point_term_to_add_eV": {"r²SCAN+rVV10": -0.08}}, {"quantity": "reaction energy", "definition": "The energy of the products apart less that of the surface before the step. It's negative where the step releases energy. The surface after is the lowest of 3 relaxed forms.", "eV": {"r²SCAN+rVV10": 2.89, "CCSD(T) on a cluster": null, "HSE06-D3(BJ)": 2.94, "rev-vdW-DF2": 2.75, "RPBE": 2.34, "ωB97M-V on a cluster": null}, "agreement": "The slab's 3 methods with dispersion agree on the sign, and span 0.19 eV, or 7% of r²SCAN+rVV10's value. RPBE, without dispersion, has the same sign as r²SCAN+rVV10.", "zero_point_term_to_add_eV": {"r²SCAN+rVV10": -0.08}}, {"quantity": "reaction energy before anything leaves", "definition": "The energy of the path's end less that of the surface before the step.", "eV": {"r²SCAN+rVV10": 2.31, "CCSD(T) on a cluster": 2.38, "HSE06-D3(BJ)": 2.26, "rev-vdW-DF2": 1.94, "RPBE": 2.01, "ωB97M-V on a cluster": 2.35}, "agreement": "The slab's 3 methods with dispersion agree on the sign, and span 0.37 eV, or 16% of r²SCAN+rVV10's value. RPBE, without dispersion, has the same sign as r²SCAN+rVV10.", "zero_point_term_to_add_eV": {"r²SCAN+rVV10": -0.04}}, {"quantity": "desorption energy of what leaves", "definition": "The energy of the products apart less that of the path's end. It includes the surface's relaxation afterwards, and no barrier to it was searched for.", "eV": {"r²SCAN+rVV10": 0.58, "CCSD(T) on a cluster": null, "HSE06-D3(BJ)": 0.69, "rev-vdW-DF2": 0.82, "RPBE": 0.33, "ωB97M-V on a cluster": null}, "agreement": "The slab's 3 methods with dispersion agree on the sign, and span 0.24 eV, or 41% of r²SCAN+rVV10's value. RPBE, without dispersion, has the same sign as r²SCAN+rVV10.", "zero_point_term_to_add_eV": {"r²SCAN+rVV10": -0.04}}], "rate_constants": {"about": "log₁₀ of rates in s⁻¹ over one saddle at one site, by harmonic transition-state theory. Each takes its method's energies, and r²SCAN+rVV10's quantum vibrations of the atoms that the zero-point terms cover, with those under 50 cm⁻¹ raised to that. The spread is that of the methods with dispersion. It isn't the whole error, since tunnelling, other paths, anharmonic motion and the other atoms' entropy are left out. None is given where a barrier is too low for the theory, or from a molecule that the method binds by under 3kT. They haven't been checked against measurements, and aren't rates of growth or etching.", "tables": [{"of": "From the surface before the step over the saddle. The products lie above this saddle, so the whole step can be far slower.", "rates": [{"celsius": 400, "log10_per_second": {"r²SCAN+rVV10": -3.7, "CCSD(T) on a cluster": -4.3, "HSE06-D3(BJ)": -3.3, "rev-vdW-DF2": -1.1, "RPBE": -1.4, "ωB97M-V on a cluster": -4.0}, "spread_in_decades": 3.2}, {"celsius": 600, "log10_per_second": {"r²SCAN+rVV10": 0.4, "CCSD(T) on a cluster": -0.1, "HSE06-D3(BJ)": 0.7, "rev-vdW-DF2": 2.4, "RPBE": 2.2, "ωB97M-V on a cluster": 0.1}, "spread_in_decades": 2.5}, {"celsius": 800, "log10_per_second": {"r²SCAN+rVV10": 2.9, "CCSD(T) on a cluster": 2.6, "HSE06-D3(BJ)": 3.2, "rev-vdW-DF2": 4.6, "RPBE": 4.4, "ωB97M-V on a cluster": 2.7}, "spread_in_decades": 2.0}, {"celsius": 1000, "log10_per_second": {"r²SCAN+rVV10": 4.7, "CCSD(T) on a cluster": 4.4, "HSE06-D3(BJ)": 4.9, "rev-vdW-DF2": 6.1, "RPBE": 5.9, "ωB97M-V on a cluster": 4.5}, "spread_in_decades": 1.7}]}]}, "notes": ["CCSD(T) on a cluster gave no energy for the surface after the step. A closed shell or a doublet on the cluster can't stand for the slab's spin.", "ωB97M-V on a cluster gave no energy for the surface after the step. A closed shell or a doublet on the cluster can't stand for the slab's spin."], "states": {"about": "All of these are r²SCAN+rVV10's, unless a key names another method. An atom's number is its place in the cell, and a bonded neighbour is any atom within about 1.3 times the sum of the covalent radii, which at a saddle can be a mere contact. Energies count from the surface before the step, with any arriving gas far away. An imaginary wavenumber is from DFT's curvature along a direction that the optimiser's model gave, so its size is a lower limit. Stiff vibrations are the harmonic ones above 1300 cm⁻¹, of the atoms around the reacting bonds alone. Bader's charges are left out where their basins were doubtful, and on a slab with covalent bonds between like atoms, where their signs can mislead. Löwdin's are on another scale, and are too positive by the electrons that their orbitals miss, as their mean shows. Atoms' moments are Hirshfeld's. A slab's gap and edges are those of the whole thin slab at its k-points, surface states and underside included, so they aren't the material's own. Those points omit Γ, so they can overstate even the slab's gap, and serve only to compare states. Where a molecule has no bound empty level, its LUMO is a state of its box. The dipole is the whole cell's, and is positive where its positive end is on top.", "in_order": [{"state": "the surface before the step", "is": "a minimum", "energy_eV": 0.0, "lengths_Å": {"Br296–H295": 3.76, "Ge24–H295": 1.53, "Si23–Br296": 2.24}, "stiff_vibrations_per_cm": [2092], "bonded_neighbours_Å": {"Si23": "Br296 2.24, Si55 2.38, Si54 2.39, Si27 2.51", "Ge24": "H295 1.53, Si55 2.42, Si56 2.44, Si28 2.54", "H295": "Ge24 1.53", "Br296": "Si23 2.24"}, "loewdin_charges_e": {"Si23": 0.32, "Ge24": 0.07, "H295": 0.01, "Br296": -0.16, "mean of all atoms": 0.04}, "gap_eV": {"r²SCAN+rVV10": 1.31, "HSE06-D3(BJ)": 1.76}, "band_edges_from_the_vacuum_eV": {"r²SCAN+rVV10": {"highest_filled": -6.18, "lowest_empty": -4.87}, "HSE06-D3(BJ)": {"highest_filled": -6.5, "lowest_empty": -4.74}}, "dipole_e_Å": -2.09}, {"state": "the path's start", "is": "a minimum", "energy_eV": 0.0, "lengths_Å": {"Br296–H295": 3.76, "Ge24–H295": 1.53, "Si23–Br296": 2.24}}, {"state": "the saddle", "is": "a saddle", "energy_eV": 2.37, "lengths_Å": {"Br296–H295": 1.43, "Ge24–H295": 3.7, "Si23–Br296": 2.64}, "angles_deg": {"Ge24–H295–Br296": 101, "Si23–Br296–H295": 95}, "imaginary_wavenumber_per_cm": 257, "stiff_vibrations_per_cm": [2502], "bonded_neighbours_Å": {"Si23": "Si55 2.36, Si54 2.37, Si27 2.50, Br296 2.64", "Ge24": "Si55 2.50, Si56 2.52, Si28 2.68", "H295": "Br296 1.43", "Br296": "H295 1.43, Si23 2.64"}, "loewdin_charges_e": {"Si23": 0.23, "Ge24": -0.17, "H295": 0.23, "Br296": 0.16, "mean of all atoms": 0.04}, "gap_eV": {"r²SCAN+rVV10": 1.09, "HSE06-D3(BJ)": 1.46}, "dipole_e_Å": -1.81}, {"state": "the path's end", "is": "a minimum", "energy_eV": 2.31, "lengths_Å": {"Br296–H295": 1.47, "Ge24–H295": 4.6, "Si23–Br296": 2.6}, "stiff_vibrations_per_cm": [2054], "bonded_neighbours_Å": {"Si23": "Si55 2.36, Si54 2.37, Si27 2.52, Br296 2.60", "Ge24": "Si55 2.50, Si56 2.52, Si28 2.69", "H295": "Br296 1.47", "Br296": "H295 1.47, Si23 2.60"}, "loewdin_charges_e": {"Si23": 0.23, "Ge24": -0.15, "H295": 0.2, "Br296": 0.13, "mean of all atoms": 0.04}, "gap_eV": {"r²SCAN+rVV10": 1.04, "HSE06-D3(BJ)": 1.41}, "dipole_e_Å": -1.83}, {"state": "the surface after the step", "is": "a minimum", "bonded_neighbours_Å": {"Si23": "Si55 2.36, Si54 2.38, Si27 2.50", "Ge24": "Si55 2.43, Si56 2.44, Si28 2.58"}, "loewdin_charges_e": {"Si23": 0.07, "Ge24": 0.01, "mean of all atoms": 0.04}, "moments_muB": {"cell": 0.0, "Si23": -0.58, "Ge24": 0.52}, "gap_eV": {"r²SCAN+rVV10": 1.03, "HSE06-D3(BJ)": 1.36}, "band_edges_from_the_vacuum_eV": {"r²SCAN+rVV10": {"highest_filled": -6.0, "lowest_empty": -4.97}, "HSE06-D3(BJ)": {"highest_filled": -6.24, "lowest_empty": -4.87}}, "dipole_e_Å": -2.05}, {"state": "the leaving gas", "is": "a molecule of HBr", "lengths_Å": {"Br296–H295": 1.42}, "stiff_vibrations_per_cm": [2638], "bonded_neighbours_Å": {"H295": "Br296 1.42", "Br296": "H295 1.42"}, "loewdin_charges_e": {"H295": 0.22, "Br296": -0.14, "mean of all atoms": 0.04}, "homo_lumo_gap_eV": {"r²SCAN+rVV10": 6.8, "HSE06-D3(BJ)": 7.31}}]}, "structures": {"about": "Positions in Å of the reacting groups and the atoms that hold them, with the vacuum along +z. The slab is periodic in its plane, so two bonded atoms may be printed a cell apart. The minima and saddles are r²SCAN+rVV10's.", "the path's start": "Si23 7.71 10.63 13.73; Ge24 11.51 10.61 13.79; Si27 7.74 13.13 13.58; Si28 11.48 13.15 13.59; Si54 5.76 9.87 12.56; Si55 9.60 9.85 12.51; Si56 13.47 9.87 12.54; H295 11.50 10.10 15.23; Br296 7.79 9.88 15.83", "the saddle": "Si23 7.76 10.67 13.45; Ge24 11.53 10.46 14.21; Si27 7.75 13.17 13.56; Si28 11.48 13.08 13.65; Si54 5.74 9.85 12.52; Si55 9.77 9.83 12.54; Si56 13.37 9.88 12.59; H295 8.63 8.66 15.65; Br296 7.75 9.76 15.93", "the path's end": "Si23 7.76 10.63 13.47; Ge24 11.53 10.46 14.21; Si27 7.75 13.15 13.58; Si28 11.48 13.09 13.65; Si54 5.73 9.85 12.51; Si55 9.77 9.83 12.54; Si56 13.37 9.88 12.59; H295 7.75 8.16 15.48; Br296 7.76 9.59 15.85"}, "notes_on_the_results": {"doubts": ["At the saddle none of the step's own bonds is clearly forming or breaking: each is either well beyond a bond's length or little changed by the unstable mode, in which H295 moves most. So it's either a very loose saddle or that of another motion on the way, such as a group's turning. Values that rest on it are this path's, and a better path may lie lower."]}, "run_times": ["relaxations with the learned potential PET-MAD and D3(BJ) (296 atoms): 46 s on 8 vCPUs (Intel Xeon).", "search for the step's paths with the learned potential PET-MAD and D3(BJ) (296 atoms): 2,622 s on 16 vCPUs (AMD EPYC).", "r²SCAN+rVV10 relaxation in our DFT code, with the learned potential PET-MAD choosing the steps, 4 runs (294 to 296 atoms): 155 to 1,026 s each on 16 vCPUs (AMD EPYC, Intel Xeon).", "a run of our DFT code that needed more memory, 6 runs (294 to 296 atoms): 208 to 820 s each on 16 vCPUs (AMD EPYC, Intel Xeon).", "r²SCAN+rVV10 single point in our DFT code, with a search for lower electronic states, 9 runs (294 to 296 atoms): 493 to 2,813 s each on 32 vCPUs (AMD EPYC 9755, Intel Xeon).", "r²SCAN+rVV10 search for saddles and their ends in our DFT code, with the learned potential PET-MAD choosing the steps (296 atoms): 3,267 s on 32 vCPUs (Intel Xeon).", "r²SCAN+rVV10 relaxation in our DFT code, with the learned potential PET-MAD choosing the steps (294 atoms): 1,273 s on 32 vCPUs (Intel Xeon).", "r²SCAN+rVV10 relaxation of a molecule in our DFT code, with the learned potential PET-MAD choosing the steps (2 atoms): 27 s on 8 vCPUs (Intel Xeon).", "r²SCAN+rVV10 single point of a molecule in our DFT code, with a search for lower electronic states (2 atoms): 35 s on 8 vCPUs (Intel Xeon).", "rev-vdW-DF2 single point of a molecule in our DFT code, with a search for lower electronic states (2 atoms): 20 s on 8 vCPUs (Intel Xeon).", "RPBE single point of a molecule in our DFT code, with a search for lower electronic states (2 atoms): 11 s on 8 vCPUs (Intel Xeon).", "HSE06-D3(BJ) single point of a molecule in our DFT code, with a search for lower electronic states (2 atoms): 21 s on 8 vCPUs (Intel Xeon).", "rev-vdW-DF2 single point in our DFT code, with a search for lower electronic states (296 atoms): 205 s on 32 vCPUs (Intel Xeon).", "RPBE single point in our DFT code, with a search for lower electronic states (296 atoms): 745 s on 16 vCPUs (Intel Xeon).", "HSE06-D3(BJ) single point in our DFT code, with a search for lower electronic states (296 atoms): 2,805 s on 32 vCPUs (AMD EPYC 9755).", "rev-vdW-DF2 single points on 3 structures in our DFT code, with a search for lower electronic states (296 atoms): 1,376 s on 32 vCPUs (Intel Xeon).", "RPBE single points on 3 structures in our DFT code, with a search for lower electronic states (296 atoms): 1,292 s on 32 vCPUs (Intel Xeon).", "HSE06-D3(BJ) single points on 3 structures in our DFT code, with a search for lower electronic states (296 atoms): 5,520 s on 32 vCPUs (Intel Xeon).", "r²SCAN+rVV10 force constants by finite differences in our DFT code (294 atoms): 5,744 s on 32 vCPUs (Intel Xeon).", "r²SCAN+rVV10 force constants by finite differences in our DFT code, 3 runs (296 atoms): 3,829 to 6,117 s each on 16 vCPUs (Intel Xeon).", "r²SCAN+rVV10 force constants by finite differences in our DFT code (2 atoms): 42 s on 8 vCPUs (Intel Xeon).", "single points of a molecule or a capped cluster in HSE06-D3(BJ), ωB97M-V, r²SCAN+rVV10, in a triple-zeta basis, in our DFT code, 4 runs (2 to 25 atoms): 8 to 76 s each on 8 vCPUs (Intel Xeon).", "CCSD(T) of a molecule or a capped cluster in a triple-zeta basis, with MP2 in a quadruple-zeta one, in our DFT code, 3 runs (25 atoms): 263 to 395 s each on 32 vCPUs (AMD EPYC 9755, Intel Xeon).", "CCSD(T) of a molecule or a capped cluster in a triple-zeta basis, with MP2 in a quadruple-zeta one, in our DFT code (2 atoms): 8 s on 8 vCPUs (Intel Xeon)."]}